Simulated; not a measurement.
{"formula": "Pt3Ge", "space_group": "I4/mcm", "property": "phonon spectrum", "method": {"name": "harmonic phonons by finite displacements in r²SCAN", "program": "Our DFT code for the forces and phonopy 4.13 for the interpolation, with our own scripts for the force constants and sums", "known_error": "In our tests of r²SCAN, 11 of 136 crystals with a measured structure had an imaginary mode, and in 7 crystals whose lowest mode was at 20i to 73i cm⁻¹, VASP's lay within 9 cm⁻¹ of it."}, "notes": ["The force constants are from frozen waves at 4 distinct wavevectors, on a superlattice that is at least 11 Å across.", "The electrons are smeared by 0.15 eV, which weakens any anomaly that comes from the Fermi surface.", "The zone's boundary is listed only where a wave doubles the cell.", "In a metal an imaginary mode can depend on the functional: in our test on a compound without moments, one of about 70i cm⁻¹ in r²SCAN was a real 75 in PBEsol.", "The k-points can move a metal's low modes far: in our tests a denser mesh raised one by half in one metal, and made a large imaginary one real in another.", "The dispersion's lines are in the reciprocal axes of the conventional cell, and run from Γ up to the wave that doubles the primitive cell. A point with * is interpolated, which is least sure for the lowest branches, and can make a real mode imaginary. A mode with * that lies below the lowest calculated one may be the interpolation's own error.", "A negative frequency is an imaginary one.", "Wavevectors q are in the reciprocal axes of the conventional cell.", "The values leave out spin–orbit coupling.", "The remaining notes are on the crystal's structure and ground state.", "A real form can lie above another if it is made at high pressure or temperature. DFT can also misrank two forms, as r²SCAN puts rutile above anatase, and hcp Co above bcc."], "caution": "Some of these results are doubtful; see the notes after them.", "values": {"has_imaginary_modes": true, "most_imaginary_frequency_cm-1": -44, "most_imaginary_at": "Γ", "highest_frequency_cm-1": 257, "optical_frequencies_at_gamma_cm-1": [-44, -44, 63, 63, 83, 89, 90, 92, 92, 113, 113, 115, 126, 138, 163, 163, 170, 172, 172, 228, 245], "frequencies_at_zone_boundary_cm-1": {"q = (0, 0, 1)": [-32, -32, 50, 55, 55, 78, 80, 80, 86, 91, 91, 121, 127, 132, 139, 139, 139, 151, 151, 153, 153, 170, 226, 257], "q = (1/2, 0, 1/2)": [-19, -19, 43, 43, 65, 65, 85, 85, 100, 100, 110, 110, 114, 114, 127, 127, 154, 154, 163, 163, 172, 172, 238, 238], "q = (1/2, 1/2, 0)": [27, 34, 42, 68, 72, 82, 82, 85, 85, 97, 110, 110, 121, 134, 136, 138, 146, 147, 163, 164, 176, 184, 225, 249]}, "dispersion_cm-1": {"(ζ, 0, 0)": {"ζ = 0": [-44, -44, 0, 0, 0, 63, 63, 83, 89, 90, 92, 92, 113, 113, 115, 126, 138, 163, 163, 170, 172, 172, 228, 245], "ζ = 1/4*": [-49, -18, 25, 36, 49, 66, 68, 84, 89, 89, 91, 109, 111, 123, 126, 128, 135, 157, 167, 170, 170, 172, 227, 246], "ζ = 5/12*": [-50, 39, 41, 52, 63, 67, 75, 80, 88, 90, 101, 107, 124, 127, 131, 131, 139, 152, 167, 168, 171, 172, 226, 248], "ζ = 1/2*": [-50, 46, 52, 58, 66, 67, 73, 76, 90, 90, 105, 111, 124, 128, 130, 134, 144, 151, 164, 165, 168, 174, 226, 250], "ζ = 3/4*": [-41, 37, 54, 62, 64, 70, 73, 81, 86, 88, 102, 119, 121, 131, 132, 140, 150, 155, 155, 156, 157, 170, 226, 255], "ζ = 1": [-32, -32, 50, 55, 55, 78, 80, 80, 86, 91, 91, 121, 127, 132, 139, 139, 139, 151, 151, 153, 153, 170, 226, 257]}, "(ζ, ζ, 0)": {"ζ = 0": [-44, -44, 0, 0, 0, 63, 63, 83, 89, 90, 92, 92, 113, 113, 115, 126, 138, 163, 163, 170, 172, 172, 228, 245], "ζ = 1/8*": [-44, -36, 16, 27, 39, 64, 64, 83, 89, 91, 94, 99, 116, 116, 119, 128, 137, 161, 164, 170, 172, 172, 228, 246], "ζ = 1/4*": [-40, 19, 30, 45, 62, 66, 80, 82, 84, 97, 97, 109, 120, 124, 124, 136, 136, 155, 169, 169, 170, 172, 226, 247], "ζ = 3/8*": [-23, 39, 47, 53, 68, 76, 80, 84, 93, 99, 105, 107, 123, 128, 132, 141, 143, 149, 166, 166, 174, 179, 225, 248], "ζ = 1/2": [27, 34, 42, 68, 72, 82, 82, 85, 85, 97, 110, 110, 121, 134, 136, 138, 146, 147, 163, 164, 176, 184, 225, 249]}, "(0, 0, ζ)": {"ζ = 0": [-44, -44, 0, 0, 0, 63, 63, 83, 89, 90, 92, 92, 113, 113, 115, 126, 138, 163, 163, 170, 172, 172, 228, 245], "ζ = 1/4*": [-47, -47, 25, 25, 43, 71, 71, 82, 87, 89, 90, 90, 105, 116, 116, 137, 142, 160, 160, 168, 172, 172, 232, 243], "ζ = 1/3*": [-48, -48, 30, 30, 55, 75, 75, 77, 89, 90, 90, 90, 100, 118, 118, 142, 144, 158, 158, 165, 171, 171, 235, 241], "ζ = 1/2*": [-47, -47, 40, 40, 66, 81, 82, 82, 88, 89, 89, 92, 97, 122, 122, 146, 152, 154, 154, 160, 168, 168, 237, 242], "ζ = 3/4*": [-39, -39, 51, 51, 55, 82, 82, 82, 86, 91, 91, 109, 111, 131, 131, 142, 148, 151, 151, 160, 160, 165, 230, 253], "ζ = 1": [-32, -32, 50, 55, 55, 78, 80, 80, 86, 91, 91, 121, 127, 132, 139, 139, 139, 151, 151, 153, 153, 170, 226, 257]}}, "density_of_states": {"bin_width_cm-1": 20, "percent_of_modes": [1, 4, 7, 12, 13, 13, 10, 13, 14, 0, 0, 5, 4], "percent_imaginary": 4.9}, "mean_frequency_cm-1": null, "zero_point_energy_meV_per_atom": null, "vibrational_entropy_J_per_K_mol_atoms": null, "isochoric_heat_capacity_J_per_K_mol_atoms": null}, "structure": {"cell": {"a": 5.531, "c": 7.988}, "sites": [["Pt", "4a", 0, 0, 0.25], ["Pt", "8h", 0.1914, 0.6914, 0], ["Ge", "4b", 0, 0.5, 0.25]], "relaxed_in": "r²SCAN", "starting_structure": "a calculated one from the Materials Project"}, "ground_state": {"method": "r²SCAN", "program": "our DFT code", "energy_above_hull_meV_per_atom": 13, "magnetic_order": "none"}, "notes_on_the_results": {"notes": ["The imaginary modes weren't calculated again with more k-points, although too few can make one where the bands are steep.", "There are imaginary modes at 3 of the 4 wavevectors that were calculated. The lowest calculated mode is 44i cm⁻¹ at Γ. It has 79% of its kinetic energy on Pt and 21% on Ge. Ge moves furthest. So the crystal, as calculated, would distort at 0 K, unless zero-point motion prevents it. Heat can make such a structure stable, which harmonic phonons can't show.", "The sums over the modes don't count as values, since they need every mode to be real. With every imaginary mode, which is 4.9% of all, taken as a real one of the same size, the sums over the zone give a mean frequency of 117 cm⁻¹, a zero-point energy of 21.7 meV per atom, and at 298 K an entropy of 43.3 and a heat capacity of 24.2 J/(K·mol of atoms). The lowest gap in the spectrum runs from 184 to 225 cm⁻¹.", "It's calculated as a metal, without LO–TO splitting, so if the real crystal has a gap, the top of each band of modes may be too low.", "The remaining notes are on the crystal's structure and ground state.", "Another structure of this formula, one built by analogy with a form of Pt₃Si, in space group C2/m, lies 11 meV per atom below the crystal.", "Spin–orbit coupling takes the ground state's density of states at the Fermi level from 0.17 to 0.20 per eV per atom."]}, "run_times": {"this_property": ["Our DFT code, r²SCAN single point (8 atoms, 10×10×10 k-mesh): 22 s on 4 vCPUs (AMD EPYC).", "Our DFT code, r²SCAN single point, 19 runs: from 19 s (8 atoms, 10×10×10 k-mesh) to 81 s (16 atoms, 500 k-points) on 16 vCPUs, summing to 17 min.", "phonopy, phonon spectrum and thermal properties from given force constants (8 atoms): 2 s on 4 vCPUs (AMD EPYC).", "phonopy, phonon density of states from given force constants (8 atoms): 2 s on 4 vCPUs (AMD EPYC).", "phonopy, phonon dispersion from given force constants (8 atoms): 2 s on 4 vCPUs (AMD EPYC).", "Together these used 4.5 vCPU-hours."]}}